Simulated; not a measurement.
{"series": "Crystals in Pnma with 4 Os and 4+8 X in the primitive cell: Hall coefficients", "what_changes": "the element X, and at times its site or the structure's type", "about": "These values are gathered from the members' own records, and the series may have further members that aren't given here. A pair of members is compared in the methods that have both. The methods disagree on it if two put it in opposite orders, each by more than any stated margin, and it's otherwise too close to tell if one is within that margin. Signs are counted likewise. A percentage is null where the mean size is within the margin. Agreement between methods doesn't show that they're right.", "quantities": [{"quantity": "the mean weak-field Hall coefficient at 295 K, for equal mean free paths, in 1e-10 m³/C", "methods_and_checks": ["Plane-wave PAW DFT, on perfect crystals at zero pressure, some of which may really be disordered, or stable only at another pressure or temperature. The main method is r²SCAN. Every method takes the main one's 0 K lattice. The transport is semiclassical, and the scattering isn't calculated: all states are assumed to have equal paths. The mean is a third of the Hall tensor's trace, and is negative for electrons. Our Hall coefficients missed their lab check, which was fixed beforehand for equal paths. In 15 nonmagnetic compounds at room temperature, two of them silicides and none an aluminide, the main method's differed from the measured ones by a median 59%, with one sign wrong, and 5 of 14 elements' signs were wrong too. For equal times the compounds' differed by 57%, with no sign wrong. With the phonons' own scattering they differed by 39%, with no sign wrong, in the 14 that gave a value. Most of the measurements are of films or were read off figures, and three doubtful ones were left out. Other studies of three of our worst misses, which we looked for only afterwards, differ from those used by up to tenfold and lie nearer to ours, so these figures may overstate our errors up to twofold."], "members": [{"member": "Y3Os (Pnma)", "note": "In HSE06 the program warned of a possible lower state, with a gap or unpaired spins, though true metals can get that warning too. None was searched for. In r²SCAN its bands' parts of the mean Hall coefficient for equal paths nearly cancel, so unequal scattering could change even its sign.", "r²SCAN": -5.33, "PBEsol": -5.2, "LAK": -5.03, "HSE06": -5.16, "r²SCAN with spin–orbit coupling": -9.24}, {"member": "La3Os (Pnma)", "note": "In HSE06 the program warned of a possible lower state, with a gap or unpaired spins, though true metals can get that warning too. None was searched for. In r²SCAN its bands' parts of the mean Hall coefficient for equal paths nearly cancel, so unequal scattering could change even its sign. In r²SCAN, HSE06 and r²SCAN with spin–orbit coupling the Hall tensor's terms change sharply with energy, which our row of energies may not resolve, so at 295 K it may be 10% off or more.", "r²SCAN": -4.19, "PBEsol": -6.09, "LAK": -1.31, "HSE06": -3.13, "r²SCAN with spin–orbit coupling": -5.26}, {"member": "Lu3Os (Pnma)", "note": "In HSE06 the program warned of a possible lower state, with a gap or unpaired spins, though true metals can get that warning too. None was searched for.", "r²SCAN": -7.39, "PBEsol": -6.48, "LAK": -8.2, "HSE06": -8.76, "r²SCAN with spin–orbit coupling": -8.55}], "agreement": {"margin": 0.05, "all methods": {"on_each_member's_sign": {"agree": 3, "disagree": 0}, "on_each_pair's_order": {"agree": 1, "disagree": 2}}, "PBEsol against r²SCAN": {"on_each_member's_sign": {"agree": 3, "disagree": 0}, "on_each_pair's_order": {"agree": 2, "disagree": 1}, "mean_difference": -0.287, "mean_absolute_difference_as_percent_of_the_mean_size": 17.4, "mean_absolute_difference_in_changes_between_members_as_percent_of_their_mean_size": 87.8}, "LAK against r²SCAN": {"on_each_member's_sign": {"agree": 3, "disagree": 0}, "on_each_pair's_order": {"agree": 3, "disagree": 0}, "mean_difference": 0.79, "mean_absolute_difference_as_percent_of_the_mean_size": 23.6, "mean_absolute_difference_in_changes_between_members_as_percent_of_their_mean_size": 115.3}, "HSE06 against r²SCAN": {"on_each_member's_sign": {"agree": 3, "disagree": 0}, "on_each_pair's_order": {"agree": 3, "disagree": 0}, "mean_difference": -0.0467, "mean_absolute_difference_as_percent_of_the_mean_size": 15.4, "mean_absolute_difference_in_changes_between_members_as_percent_of_their_mean_size": 75.9}, "r²SCAN with spin–orbit coupling against r²SCAN": {"on_each_member's_sign": {"agree": 3, "disagree": 0}, "on_each_pair's_order": {"agree": 2, "disagree": 1}, "mean_difference": -2.05, "mean_absolute_difference_as_percent_of_the_mean_size": 36.3, "mean_absolute_difference_in_changes_between_members_as_percent_of_their_mean_size": 88.8}}}, {"quantity": "the mean weak-field Hall coefficient at 295 K, for equal relaxation times, in 1e-10 m³/C", "methods_and_checks": ["Plane-wave PAW DFT, on perfect crystals at zero pressure, some of which may really be disordered, or stable only at another pressure or temperature. The main method is r²SCAN. Every method takes the main one's 0 K lattice. The transport is semiclassical, and the scattering isn't calculated: all states are assumed to have equal times. The mean is a third of the Hall tensor's trace, and is negative for electrons. Our Hall coefficients missed their lab check, which was fixed beforehand for equal paths. In 15 nonmagnetic compounds at room temperature, two of them silicides and none an aluminide, the main method's differed from the measured ones by a median 59%, with one sign wrong, and 5 of 14 elements' signs were wrong too. For equal times the compounds' differed by 57%, with no sign wrong. With the phonons' own scattering they differed by 39%, with no sign wrong, in the 14 that gave a value. Most of the measurements are of films or were read off figures, and three doubtful ones were left out. Other studies of three of our worst misses, which we looked for only afterwards, differ from those used by up to tenfold and lie nearer to ours, so these figures may overstate our errors up to twofold."], "members": [{"member": "Y3Os (Pnma)", "note": "In HSE06 the program warned of a possible lower state, with a gap or unpaired spins, though true metals can get that warning too. None was searched for. In r²SCAN its bands' parts of the mean Hall coefficient for equal paths nearly cancel, so unequal scattering could change even its sign.", "r²SCAN": -5.06, "PBEsol": -5.74, "LAK": -5.05, "HSE06": -4.21, "r²SCAN with spin–orbit coupling": -8.23}, {"member": "La3Os (Pnma)", "note": "In HSE06 the program warned of a possible lower state, with a gap or unpaired spins, though true metals can get that warning too. None was searched for. In r²SCAN its bands' parts of the mean Hall coefficient for equal paths nearly cancel, so unequal scattering could change even its sign. In r²SCAN, HSE06 and r²SCAN with spin–orbit coupling the Hall tensor's terms change sharply with energy, which our row of energies may not resolve, so at 295 K it may be 10% off or more.", "r²SCAN": -8.58, "PBEsol": -10.5, "LAK": -5.35, "HSE06": -4.72, "r²SCAN with spin–orbit coupling": -14.6}, {"member": "Lu3Os (Pnma)", "note": "In HSE06 the program warned of a possible lower state, with a gap or unpaired spins, though true metals can get that warning too. None was searched for.", "r²SCAN": -6.51, "PBEsol": -6.52, "LAK": -7.0, "HSE06": -7.11, "r²SCAN with spin–orbit coupling": -7.42}], "agreement": {"margin": 0.05, "all methods": {"on_each_member's_sign": {"agree": 3, "disagree": 0}, "on_each_pair's_order": {"agree": 1, "disagree": 2}}, "PBEsol against r²SCAN": {"on_each_member's_sign": {"agree": 3, "disagree": 0}, "on_each_pair's_order": {"agree": 3, "disagree": 0}, "mean_difference": -0.87, "mean_absolute_difference_as_percent_of_the_mean_size": 13.0, "mean_absolute_difference_in_changes_between_members_as_percent_of_their_mean_size": 54.3}, "LAK against r²SCAN": {"on_each_member's_sign": {"agree": 3, "disagree": 0}, "on_each_pair's_order": {"agree": 2, "disagree": 1}, "mean_difference": 0.917, "mean_absolute_difference_as_percent_of_the_mean_size": 18.5, "mean_absolute_difference_in_changes_between_members_as_percent_of_their_mean_size": 105.7}, "HSE06 against r²SCAN": {"on_each_member's_sign": {"agree": 3, "disagree": 0}, "on_each_pair's_order": {"agree": 2, "disagree": 1}, "mean_difference": 1.37, "mean_absolute_difference_as_percent_of_the_mean_size": 26.4, "mean_absolute_difference_in_changes_between_members_as_percent_of_their_mean_size": 126.7}, "r²SCAN with spin–orbit coupling against r²SCAN": {"on_each_member's_sign": {"agree": 3, "disagree": 0}, "on_each_pair's_order": {"agree": 2, "disagree": 1}, "mean_difference": -3.37, "mean_absolute_difference_as_percent_of_the_mean_size": 50.1, "mean_absolute_difference_in_changes_between_members_as_percent_of_their_mean_size": 145.2}}}, {"quantity": "the transverse magnetoresistance at 295 K, in 10 T and for a path of 10 nm, in %", "methods_and_checks": ["Plane-wave PAW DFT, on perfect crystals at zero pressure, some of which may really be disordered, or stable only at another pressure or temperature. The main method is r²SCAN. Every method takes the main one's 0 K lattice. The transport is semiclassical, and the scattering isn't calculated: all states are assumed to have equal paths. It's a mean over three axes at right angles, and has no lab check."], "members": [{"member": "Y3Os (Pnma)", "note": "In HSE06 the program warned of a possible lower state, with a gap or unpaired spins, though true metals can get that warning too. None was searched for.", "r²SCAN": 3.9, "PBEsol": 3.9, "LAK": 4.2, "HSE06": 4.0, "r²SCAN with spin–orbit coupling": 4.1}, {"member": "La3Os (Pnma)", "note": "In HSE06 the program warned of a possible lower state, with a gap or unpaired spins, though true metals can get that warning too. None was searched for.", "r²SCAN": 7.3, "PBEsol": 7.1, "LAK": 7.1, "HSE06": 7.2, "r²SCAN with spin–orbit coupling": 5.8}, {"member": "Lu3Os (Pnma)", "note": "In HSE06 the program warned of a possible lower state, with a gap or unpaired spins, though true metals can get that warning too. None was searched for.", "r²SCAN": 3.6, "PBEsol": 3.3, "LAK": 3.9, "HSE06": 3.9, "r²SCAN with spin–orbit coupling": 3.9}], "agreement": {"margin": 0.01, "all methods": {"on_each_member's_sign": {"agree": 3, "disagree": 0}, "on_each_pair's_order": {"agree": 3, "disagree": 0}}, "PBEsol against r²SCAN": {"on_each_member's_sign": {"agree": 3, "disagree": 0}, "on_each_pair's_order": {"agree": 3, "disagree": 0}, "mean_difference": -0.167, "mean_absolute_difference_as_percent_of_the_mean_size": 3.4, "mean_absolute_difference_in_changes_between_members_as_percent_of_their_mean_size": 8.1}, "LAK against r²SCAN": {"on_each_member's_sign": {"agree": 3, "disagree": 0}, "on_each_pair's_order": {"agree": 3, "disagree": 0}, "mean_difference": 0.133, "mean_absolute_difference_as_percent_of_the_mean_size": 5.4, "mean_absolute_difference_in_changes_between_members_as_percent_of_their_mean_size": 13.5}, "HSE06 against r²SCAN": {"on_each_member's_sign": {"agree": 3, "disagree": 0}, "on_each_pair's_order": {"agree": 3, "disagree": 0}, "mean_difference": 0.1, "mean_absolute_difference_as_percent_of_the_mean_size": 3.4, "mean_absolute_difference_in_changes_between_members_as_percent_of_their_mean_size": 10.8}, "r²SCAN with spin–orbit coupling against r²SCAN": {"on_each_member's_sign": {"agree": 3, "disagree": 0}, "on_each_pair's_order": {"agree": 3, "disagree": 0}, "mean_difference": -0.333, "mean_absolute_difference_as_percent_of_the_mean_size": 13.5, "mean_absolute_difference_in_changes_between_members_as_percent_of_their_mean_size": 48.6}}}]}